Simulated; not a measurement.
{"property": "XPS core-level shifts at a defect", "host": "α-quartz SiO₂", "formula": "SiO2", "space_group": "P3_221", "defect": "an interstitial N", "symbol": "N_i(+1)", "charge": 1, "series": ["Core-level shifts of the host's atoms around an interstitial guest in α-quartz SiO₂"], "method": "Every value is calculated by DFT, and not measured, in the plane-wave PAW program VASP 6.6.1. The cell has 144 sites, on a lattice from r²SCAN in our DFT code, with one mean-value k-point, a cutoff of 410 eV and the PAW files N, O and Si_GW. The start is the lowest state of this charge in an earlier search of many sites, shapes and spins, in r²SCAN and HSE06. Its relaxation is in the meta-GGA r²SCAN, as a closed shell. That state's bonds, charges and core levels are used to choose at most three atoms, within 5.5 Å of the defect. On that structure, r²SCAN, the screened hybrid HSE06 and the GGA PBEsol give each one's binding energy as the difference of two total energies (ΔSCF), without and with a whole core hole. Its electron leaves the cell, the valence electrons relax, and the atoms and the other core electrons are held. The hole has no spin, and there is no spin–orbit coupling. Such an energy holds a constant of the PAW file, so only its shift is given, from a reference in the same supercell. Our own code aligns each cell with the perfect one by its far atoms' core levels, and takes out the potential of a charged defect's images, as Kumagai and Oba's point charges (Phys. Rev. B 89, 195205) in the crystal's calculated static permittivity. Bader charges are from critic2, with the smooth valence density summed in the whole density's basins, so they can differ from all-electron ones. The warm-ups start from neutral atoms' density, which in a charged cell draws a harmless warning from VASP's mixer (BRMIX).", "definitions": "A positive shift is to a higher binding energy. It's that between two peaks of one sample, with one Fermi level, in the limit of few defects. A defect that moves the Fermi level also moves all the peaks together, which isn't counted. A charged defect's own potential is counted, with no screening by free carriers or by a nearby defect of the other sign. The initial-state part is from the Kohn–Sham core level in the ground state, and the screening part is the rest, which is negative where the electrons screen the hole better than at the reference. The final state is the one that an SCF with a closed shell reached, and there are no satellites, widths or intensities. Few atoms lie beside a dilute defect, so a shift doesn't show that its peak could be seen. A small v is a vacancy.", "lab_check": "This method missed its lab check, whose mark was a mean miss of 25%. On 36 shifts of a host's atom with one or two known bonds changed, r²SCAN's mean miss was 0.63 eV, or 56% of the measured shifts' mean size (59% in HSE06 and 52% in PBEsol). Of the 34 that were measured at 0.3 eV or more, it gave 33 the right sign and 1 almost no shift, but it gave the smaller shift of Si–H in silicon the wrong sign. All are lines of O, C, Si, Ge or As, so no metal's line was checked, and none was measured at a lone defect in a bulk crystal. They are of the same bond at a surface, at an interface or in a film, where its strain, screening and charge differ. Our shift was too large in 13 of the 14 where our defect was charged (mostly O–H), and too small in 15 of the 22 where it was neutral. On 6 shifts between two forms of a guest, mostly in heavily doped or implanted samples, r²SCAN's mean miss was 2.55 eV (89%), with every sign right. Most of that miss is from two shifts in SiO₂ between forms of opposite charge, which it made about 2.5 times too large.", "known_error": "In our tests in r²SCAN, a cell about twice as large moved 35 shifts at 16 charged defects by a mean 0.02 eV (1.5% of their mean size) and at most 0.08, and 12 shifts at 6 neutral ones by a mean 0.04 eV (6%) and at most 0.15, at a deep defect in silicon. A cutoff of 600 eV with harder PAW files for the light elements moved 20 shifts by a mean 0.01 eV (0.7%). Like atoms' core levels in the perfect cells differ by up to 0.04 eV, and mostly by under 0.01, so a shift of under 0.1 eV means little. Searching 47 defects again, with three times the random moves, found a state that was over 0.1 eV lower at 5 of their 154 stable charges (3%), all in oxides.", "notes": ["A list of an atom's neighbours stops at twelve or fourteen, and may skip mere contacts, so more atoms can lie within its range of lengths.", "In our tests on a few gas molecules, the frozen core of this PAW file for Si made Si 2p shifts about 10% larger than all-electron ΔSCF's in PySCF with bonds to F or Cl, and about 20% with bonds to O."], "lines": [{"line": "N 1s", "atom": "N1", "which": "the defect's own N", "neighbours_in_r²SCAN": "1 O at 1.22 Å and 2 Si at 1.86 to 1.88 Å", "Bader_charge_in_r²SCAN_e": -0.52, "against": "the line of N_O(-1) in the same crystal", "no_value": {"r²SCAN": "With the core hole, the electrons didn't pass our tests of convergence."}}, {"line": "O 1s", "atom": "O2", "which": "part of the defect itself, on no site of O's own or sharing one", "neighbours_in_r²SCAN": "1 N at 1.22 Å", "Bader_charge_in_r²SCAN_e": -0.37, "against": "the line of O in the perfect crystal", "no_value": {"r²SCAN": "With the core hole, the far atoms feel about half of the usual charge or less, by a rough test of ours. So unless a filled defect level is only polarised, the valence band may have given the defect much of an electron, leaving a hole spread over the cell, whose energy this cell can't give."}}, {"line": "Si 2p", "atom": "Si4", "which": "the Si whose bonds the defect changes most, or one of several such, which is on or near a site of its own, 1.9 Å from the nearest part of the defect", "neighbours_in_r²SCAN": "3 O at 1.58 to 1.59 Å and 1 N at 1.88 Å", "Bader_charge_in_r²SCAN_e": 3.19, "against": "the line of Si in the perfect crystal", "shift_eV": {"r²SCAN": 1.22, "HSE06": 1.4, "PBEsol": 1.13}, "agreement_between_methods": "The three methods agree on the sign. They span 0.27 eV, or 22% of their mean size.", "parts_in_r²SCAN_eV": {"initial_state": 1.52, "screening": -0.3}, "alignment_and_images_included_in_r²SCAN_eV": 0.75, "reference_sites_in_r²SCAN": [{"neighbours": "4 O at 1.61 to 1.62 Å", "Bader_charge_e": 3.23}]}], "structure_in_r²SCAN": {"shape": "One N lies on a 2-fold site of O, with 1 O at 1.22 Å and 2 Si at 1.86 to 1.88 Å. One O lies between the sites, with 1 N at 1.22 Å, 7 O at 2.47 to 2.98 Å and 4 Si at 2.55 to 2.99 Å. Those two atoms are 1.22 Å apart.", "largest_force_eV_per_Å": 0.02, "triplet_above_the_closed_shell_at_this_structure_and_k_point_eV": 0.46, "nearest_and_most_shifted_atoms": {"columns": "atom, x, y and z (Å from the defect's middle), Bader charge (e), and initial-state shift (eV; N 1s, O 1s and Si 2p) from its own site in the perfect crystal, or for one of the defect's own atoms from its reference", "rows": ["N1 -0.208 -0.551 0.170 -0.52 +9.75", "O2 0.208 0.551 -0.169 -0.37 +4.50", "Si3 -1.832 -1.008 -0.618 +3.18 +1.46", "Si4 0.992 -1.308 1.396 +3.19 +1.52", "O5 -0.125 2.888 0.549 -1.58 +0.88", "O6 1.057 2.361 -1.786 -1.60 +0.72", "O7 1.017 -0.163 2.499 -1.60 +1.37", "O8 -2.640 -1.520 0.652 -1.59 +1.42", "O9 -2.308 0.379 -1.218 -1.61 +1.25", "O10 2.297 -1.458 0.511 -1.60 +1.44", "O11 -1.511 -2.107 -1.709 -1.60 +1.45", "O12 0.343 -2.671 1.876 -1.60 +1.37", "O13 2.831 0.506 -1.197 -1.60 +0.84", "Si14 1.932 1.144 -2.391 +3.23 +0.76", "O15 0.958 -0.016 -2.967 -1.62 +0.78", "Si16 0.917 3.431 -0.577 +3.23 +0.71"]}, "references": {"N_O(-1)": "One N lies on a 2-fold site of O, with 2 Si at 1.62 Å."}, "primitive_cell_Å": ["4.9192 0.0000 0.0000", "-2.4596 4.2602 0.0000", "0.0000 0.0000 5.4160"], "supercell_matrix": [[-2, 1, 0], [-2, -3, 0], [2, 1, 2]], "nearest_image_Å": 13}, "run_times": ["r²SCAN relaxation in VASP, with core levels and a triplet's single point, 2 runs (144 to 145 atoms): 1,801 to 1,890 s each on 16 vCPUs (AMD EPYC).", "r²SCAN relaxation of the perfect cell in VASP, with core levels and Bader charges (144 atoms): 271 s on 16 vCPUs (Intel Xeon).", "r²SCAN single point in VASP, and its Bader charges in critic2, 3 runs (144 to 145 atoms): 145 to 301 s each on 16 vCPUs (AMD EPYC).", "r²SCAN single points without a core hole and with each, in VASP, from a semilocal warm-up, 4 runs (144 to 145 atoms): 248 to 2,422 s each on 16 vCPUs (AMD EPYC, Intel Xeon).", "HSE06 single point without a core hole, in VASP, from a semilocal warm-up, 2 runs (144 to 145 atoms): 589 to 608 s each on 16 vCPUs (AMD EPYC).", "HSE06 single point with a core hole, in VASP, from a semilocal warm-up, 2 runs (144 to 145 atoms): 715 to 949 s each on 16 vCPUs (AMD EPYC).", "PBEsol single points without a core hole and with each, in VASP, from a semilocal warm-up, 2 runs (144 to 145 atoms): 152 to 774 s each on 16 vCPUs (AMD EPYC).", "PBEsol single point without a core hole, in VASP, from a semilocal warm-up (144 atoms): 74 s on 16 vCPUs (Intel Xeon)."]}